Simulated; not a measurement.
{"formula": "Li4HfRuO6", "space_group": "C2", "property": "Bader charges", "method": {"name": "r²SCAN, with Bader's analysis of the density", "program": "our DFT code", "known_error": "In our tests on over 100 crystals, our DFT code's and VASP's mean charges of an element differed by 0.01 e in the median, and by about 0.3 e at most, in perchlorates, where our DFT code's match a calculation with all the electrons."}, "notes": ["Sites are numbered by element in the order of the structure's list, and are given only where an element's atoms differ by 0.05 e or more.", "A Bader charge is not an oxidation state: in a salt it's usually smaller, and in an alloy it also counts how the atoms share the space.", "Our own script averages the atoms' charges, and gives any maximum of the density on a bond between two like atoms of a non-metal or metalloid to those atoms.", "The values leave out spin–orbit coupling.", "The remaining notes are on the crystal's structure and ground state.", "The magnetic orders were compared without spin–orbit coupling, which is strong on Ru, and can change which is lowest.", "r²SCAN can choose the wrong magnetic order, or give one to a crystal that really has none."], "caution": "The crystal's structure or ground state is in some doubt; see the notes after the results.", "values": {"mean_charges_e": {"Li": 0.9, "Hf": 2.63, "Ru": 1.74, "O": -1.33}, "charges_of_unlike_sites_e": {"O1": -1.35, "O2": -1.34, "O3": -1.3}, "mean_basin_volumes_Å3": {"Li": 3.0, "Hf": 9.7, "Ru": 10.7, "O": 13.6}}, "structure": {"cell": {"a": 5.194, "b": 8.987, "c": 5.173, "beta": 109.26}, "sites": [["Li", "2a", 0, 0, 0], ["Li", "2a", 0, 0.3141, 0], ["Li", "2a", 0, 0.6855, 0], ["Li", "2b", 0, 0.1657, 0.5], ["Hf", "2b", 0, 0.4972, 0.5], ["Ru", "2b", 0, 0.8338, 0.5], ["O", "4c", 0.2306, 0.6693, 0.7358], ["O", "4c", 0.2465, 0.8351, 0.2634], ["O", "4c", 0.2439, 0.9859, 0.7376]], "relaxed_in": "r²SCAN", "starting_structure": "a calculated one from the Open Quantum Materials Database"}, "ground_state": {"method": "r²SCAN", "program": "our DFT code", "energy_above_hull_meV_per_atom": 34, "magnetic_order": "antiferromagnetic"}, "notes_on_the_results": {"notes": ["The remaining notes are on the crystal's structure and ground state.", "Without a U, the gap in r²SCAN of a compound with moments on an open d shell can be several times too narrow."]}, "run_times": {"this_property": ["Our DFT code, r²SCAN single point with Bader charges (24 atoms, 384 k-points, spin-polarised): 2.7 min on 16 vCPUs (Intel Xeon)."]}}